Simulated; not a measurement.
{"formula": "AgZnInF6", "space_group": "P-31c", "property": "spin–orbit splittings at the band edges", "method": {"name": "r²SCAN with spin–orbit coupling", "program": "dft", "known_error": "In our tests on 11 semiconductors with no atom heavier than tellurium, r²SCAN's split-off energies were typically 5% under the measured ones (in Carrier and Wei, arXiv:cond-mat/0403409), while its gaps are usually too narrow, and its spin splittings have had only one test against measurement (Sakano et al., arXiv:1205.3005)."}, "notes": ["The bands, and so the gap, were made self-consistent with spin–orbit coupling, with no atom moved.", "The crystal has an inversion, which with time reversal keeps every level twofold, so no band's spins are split.", "The remaining notes are on the crystal's structure and ground state.", "r²SCAN puts Cu's and Ag's filled d levels too high, so such a compound's gap is typically 1 to 2 eV too narrow, and can close."], "structure": {"cell": {"a": 5.514, "c": 9.975}, "sites": [["Ag", "2b", 0, 0, 0], ["Zn", "2c", "1/3", "2/3", 0.25], ["In", "2d", "2/3", "1/3", 0.25], ["F", "12i", 0.0069, 0.3722, 0.1404]], "relaxed_in": "r²SCAN", "starting_structure": "a calculated one from the Alexandria database"}, "values": {"r²SCAN_gap_without_the_coupling_eV": 2.02, "r²SCAN_gap_with_the_coupling_eV": 1.95, "valence_top_at": "Γ", "conduction_bottom_at": "Γ", "valence_spin_splitting_meV": 0, "valence_spin_splitting_coefficient_α_eV_Å": 0, "conduction_spin_splitting_meV": 0, "conduction_spin_splitting_coefficient_α_eV_Å": 0}, "ground_state": {"method": "r²SCAN", "program": "dft", "energy_above_hull_meV_per_atom": 37, "magnetic_order": "none"}, "notes_on_the_results": {"notes": ["Without the coupling, neither edge is a threefold level that lies clear of the other bands, so no split-off energy is given."]}, "run_times": {"this_property": ["r²SCAN+SOC single point with band energies (18 atoms, 48 k-points, with a search for the band edges over many further k-points): 13 s on 16 vCPUs (AMD EPYC)."]}}